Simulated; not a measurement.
{"formula": "La3MgAlS7", "space_group": "P6_3", "property": "point defect", "of": {"defect": "N on S's site", "site": ["S", "2b", "1/3", "2/3", 0.7834]}, "method": {"name": "DD-RSH-CAM supercell at one k-point, with the atoms held where r²SCAN left them after a search in PBEsol, and corrected for its size", "program": "VASP 6.6.1, with our DFT code for the band gap and the permittivities, and pydefect 0.10.1 for the correction", "known_error": "Four deep acceptors' levels were 0.4 to 1.2 eV deeper than measured."}, "notes": ["VASP then ran DD-RSH-CAM on four of the defect's structures and on the perfect cell, with the atoms held. Those are the states that were stable in r²SCAN or might become so, and the hybrid hasn't tested any other charge. The valence-band top is the perfect cell's highest level, moved by r²SCAN's step from its k-point to the true top, and the gap of 3.7 eV is DD-RSH-CAM's by our DFT code. DD-RSH-CAM's share of exact exchange falls from 100% at short range to 17% at long range, which is the inverse of the crystal's electronic permittivity, and is half way between at 0.4 Å.", "The remaining notes are on the crystal's structure and ground state.", "The gap in r²SCAN is typically 20 to 30% too narrow, by our tests."], "caution": "Some of these results are doubtful; see the notes after them.", "structure": {"cell": {"a": 10.251, "c": 6.116}, "sites": [["La", "6c", 0.1396, 0.376, 0], ["Mg", "2a", 0, 0, 0.2909], ["Al", "2b", "1/3", "2/3", 0.4201], ["S", "2b", "1/3", "2/3", 0.7834], ["S", "6c", 0.0886, 0.234, 0.5473], ["S", "6c", 0.1031, 0.5833, 0.2743]], "relaxed_in": "r²SCAN", "starting_structure": "a calculated one from the Materials Project"}, "values": {"host_band_gap_eV": 3.75, "stable_charges": [1, 0, -1], "further_charges_may_be_stable": true, "transition_levels": [{"charges": "+1/0", "above_valence_band_eV": 0.25, "below_conduction_band_eV": 3.5}, {"charges": "0/-1", "above_valence_band_eV": 0.46, "below_conduction_band_eV": 3.29}]}, "ground_state": {"method": "r²SCAN", "program": "our DFT code", "energy_above_hull_meV_per_atom": 0, "magnetic_order": "none"}, "notes_on_the_results": {"notes": ["Charges from +3 to −1 were calculated, in a supercell of 48 atoms whose images lie 10.3 Å apart. There, at one mean-value k-point, away from Γ, VASP relaxed 21 defect structures with PBEsol, and then, with r²SCAN, the best at each charge that the defect held. A relaxation stops, often at its first step in the second functional, once it is predicted to gain under 4 meV more in the first or 8 meV in the second, and that gain is counted. One that runs out of steps may have up to 50 meV left. The size correction (after Kumagai and Oba) uses a static permittivity of 15.4 to 20.0 by axis. Of three sites it is on the one that is lowest at a charge of −1, by 0.07 and 0.90 eV in PBEsol. Its other charges were started only there, and on another site its levels may differ.", "As the Fermi level rises through the gap, the defect's charge goes from +1 to 0, then −1. (+1/0) lies 0.25 eV above the valence-band top and 3.50 eV below the conduction-band bottom. (0/−1) lies 0.46 eV above the valence-band top and 3.29 eV below the conduction-band bottom.", "Counting from the valence-band top, the study from r²SCAN's energies, in HSE06's gap of 3.4 eV, has (0/−1) at 0.40 eV. That puts (0/−1) 2.97 eV below HSE06's conduction-band bottom. That study's energy at a charge of 0 isn't plain r²SCAN's, whose self-interaction tends to spread a carrier. The trapped hole's energy is taken from its orbital, as calculated in the same structure without that carrier.", "At a charge of −1, it has 1 Al at 1.86 Å and 3 La at 2.51 to 2.57 Å, where S had 1 Al at 2.22 Å and 3 La at 2.94 Å. At a charge of 0, with one unpaired electron and 75% of the atoms' spin on two S, it has 1 Al at 1.87 Å and 3 La at 2.48 to 2.51 Å, where S had 1 Al at 2.22 Å and 3 La at 2.94 Å. At a charge of +1, it has 1 S at 1.73 Å, 1 Al at 1.87 Å and 2 La at 2.49 Å, where S had 1 Al at 2.22 Å and 3 La at 2.94 Å (of which 1 La is now 4.30 Å away and 1 Al is now 5.30 Å away), and lies 2.8 Å off the site, and one S atom has moved 0.9 Å off its site.", "With self-interaction taken out, the study in r²SCAN traps a hole 0.40 eV from the valence-band top, at a charge of 0. Methods can differ by half an eV or more on such a carrier, even on one structure.", "Much of the conduction-band bottom lies on La, whose 4f levels r²SCAN misplaces, so the defect's levels are less sure than usual.", "At a charge of +1 it has moved so far that it is really an interstitial beside a vacancy. Only the nearest neighbours are listed, so longer bonds may be left out.", "No starting structure put a second hole into the first one's distortion, so a state with two may lie lower than any here, which would deepen its level or add one.", "The charge 0 is stable by only 0.11 eV, which is within this method's error, so it may not be stable at all."]}, "run_times": {"this_property": ["Our DFT code, r²SCAN DFPT permittivity and Born charges with their ground state (24 atoms, 36 k-points, further k-points of its own for the field's response): 21 s on 16 vCPUs (AMD EPYC).", "Our DFT code, RPA@r²SCAN dielectric matrix at one q-point with its ground state (24 atoms, 2 k-points, 2,322 empty bands, 100 eV screening cutoff): 2.9 min on 16 vCPUs (Intel Xeon).", "Our DFT code, DD-RSH-CAM single point (24 atoms, 36 k-points): 3.2 min on 32 vCPUs (Intel Xeon).", "Our DFT code, DD-RSH-CAM's screened stand-in single point with band energies (24 atoms, 36 k-points, bands at 1 k-point): 2.7 min on 32 vCPUs (Intel Xeon).", "Our DFT code, r²SCAN single point (24 atoms, 36 k-points): 25 s on 4 vCPUs (Intel Xeon).", "Our DFT code, HSE06 single point with band energies (24 atoms, 36 k-points, bands at 1 k-point): 2.5 min on 32 vCPUs (Intel Xeon).", "Our DFT code, r²SCAN single point with band energies (24 atoms, 45 k-points, bands at 4 k-points): 27 s on 4 vCPUs (Intel Xeon).", "Our DFT code, r²SCAN DFPT Γ-point phonons, permittivity and Born charges with their ground state (24 atoms, 36 k-points, further k-points of its own for the field's response): 2.2 min on 16 vCPUs (AMD EPYC).", "pydefect, finite-size charge corrections, 33 runs: 1 to 3 s each on 4 vCPUs, summing to 71 s.", "Its runs, timed or not, include those on the perfect crystal, and the semilocal search for the defect's structures."]}}